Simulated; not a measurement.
{"formula": "MoCrP2", "space_group": "Imm2", "property": "electric field gradients and quadrupole couplings", "method": {"name": "r²SCAN", "program": "dft", "known_error": "In our tests on 74 crystals, none a known magnet or with a U, 83 quadrupole couplings lay typically 10% from the measured ones, but small ones can be far off, and in four salts with nearly degenerate d orbitals Fe's Mössbauer splittings were mostly 1.6 to 3 times too large."}, "notes": ["The gradients are for atoms at rest. Vzz is the tensor's principal value of largest size. A coupling is the size of eQVzz/h, for the isotope's tabulated quadrupole moment Q (Stone, IAEA, INDC(NDS)-0833, 2021). A site's number counts its element's sites in the structure's order.", "The gradients are those of the magnetic state, whose order, uneven filling of the orbitals or slight distortion can give a site a gradient or an asymmetry that the structure's symmetry forbids. Where it makes a site's atoms differ, the largest is given. An NQR line leaves out the hyperfine field of that order, which would split it.", "The remaining notes are on the crystal's structure and ground state.", "r²SCAN puts the magnetic metals Cr, Fe and Co too low in energy beside many of their compounds, so one that has been made can seem unstable, most of all where that element is among its competing phases.", "r²SCAN can give a metal moments that are too large, or that the real one lacks, and can choose the wrong order."], "caution": "Some of these results are doubtful; see the notes after them.", "values": {"sites": {"Mo": {"Vzz_1e21_V_per_m2": -0.83, "asymmetry": 0.34, "isotope": "95Mo", "quadrupole_coupling_size_MHz": 0.442, "highest_NQR_line_MHz": 0.13}, "Cr": {"Vzz_1e21_V_per_m2": 1.4, "asymmetry": 0.34, "Vzz_axis": "along c", "isotope": "53Cr", "quadrupole_coupling_size_MHz": 5.07, "highest_NQR_line_MHz": 2.58}, "P1": {"Vzz_1e21_V_per_m2": -1.74, "asymmetry": 0.04}, "P2": {"Vzz_1e21_V_per_m2": 1.8, "asymmetry": 0.24}}}, "structure": {"cell": {"a": 3.236, "b": 3.167, "c": 10.756}, "sites": [["Mo", "2a", 0, 0, 0], ["Cr", "2b", 0, 0.5, 0.2563], ["P", "2a", 0, 0, 0.5916], ["P", "2b", 0, 0.5, 0.8286]], "relaxed_in": "r²SCAN", "starting_structure": "a calculated one from the Alexandria database"}, "ground_state": {"method": "r²SCAN", "program": "dft", "energy_above_hull_meV_per_atom": 96, "magnetic_order": "antiferromagnetic"}, "notes_on_the_results": {"notes": ["By Löwdin's projections, Cr's d orbitals hold 5.23 electrons, and dxy + dx²−y² − (dxz + dyz)/2 − dz² is +0.06, with z along the axis of Vzz. These counts move charge from anions to cations, so they compare only between sites with like neighbours, and to about 0.03 electron. A positive imbalance makes Vzz more positive, but uneven p orbitals, which aren't counted, often outweigh it.", "At Mo, P1 and P2, a coarser mesh of k-points may change the gradient by up to a quarter, or by 0.04 × 10²¹ V/m² where it is small."]}, "run_times": {"this_property": ["r²SCAN single point with electric field gradients, 2 runs (8 atoms, spin-polarised): 43 s (1,700 k-points) and 2.4 min (3,600 k-points) on 16 vCPUs (Intel Xeon).", "r²SCAN single point (8 atoms, 792 k-points, spin-polarised): 46 s on 16 vCPUs (Intel Xeon).", "Together these used 61 vCPU-minutes."]}}